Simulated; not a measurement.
{"formula": "TiNi7Sb2As2", "space_group": "I4/mmm", "property": "orbital make-up of the electronic states", "method": {"name": "r²SCAN, with Löwdin's projections of the states", "program": "our DFT code", "known_error": "In our tests on 61 crystals, our DFT code and VASP agreed within 0.05 eV on a centre and 1 point on a share nine times in ten, but another choice of orbitals often changes a share by 10 to 60% of itself, and typically moves a centre by 0.1 eV, or by 0.3 for an early metal's d and 0.7 for a metal's p."}, "notes": ["Our DFT code projects the states on free atoms' orbitals, made orthogonal by Löwdin's method, and our own script averages over energy, so counts and shares are approximate.", "A shell's centre is the mean energy of the middle 80% of its filled states, over all its element's atoms, and its marks are the means around their 10% and 90% points. Its count includes its share of the bonds, so a formally empty shell has one too.", "Energies are from the Fermi level, and states are counted down to −12 eV, or −17 for Ti 3d, Sb 5s, Sb 5p, As 4s and As 4p. A shell may have gaps between its marks, so its centre is a mean and needn't be a level. Weight in a distant band can pull a mark far out, and the centre too.", "Densities of states are of both spins, and are converged to about 5%, except beside narrow peaks and in dips. Those at the Fermi level are averaged over about 0.1 eV, so beside a steep edge they take in its tail.", "The rest of the states lies in shells that aren't named, such as most elements' outer s, or in no orbital, as between the atoms. Most metals' empty p shells aren't projected on, so their neighbours' counts and shares take in part of that weight.", "These states are calculated without spin–orbit coupling, which would split Sb 5p."], "structure": {"cell": {"a": 3.598, "c": 28.31}, "sites": [["Ti", "2a", 0, 0, 0], ["Ni", "2b", 0, 0, 0.5], ["Ni", "4e", 0, 0, 0.3038], ["Ni", "8g", 0, 0.5, 0.0629], ["Sb", "4e", 0, 0, 0.2123], ["As", "4e", 0, 0, 0.3851]], "relaxed_in": "r²SCAN", "starting_structure": "a calculated one from the Alexandria database"}, "values": {"filled_shells": {"Ti 3d": {"electrons_per_atom": 2.9, "centre_eV": -2.97, "lower_mark_eV": -4.8, "upper_mark_eV": -1.2}, "Ni 3d": {"electrons_per_atom": 8.8, "centre_eV": -2.43, "lower_mark_eV": -4.1, "upper_mark_eV": -1.3}, "Sb 5s": {"electrons_per_atom": 1.8, "centre_eV": -9.62, "lower_mark_eV": -12.1, "upper_mark_eV": -4.0}, "Sb 5p": {"electrons_per_atom": 3.3, "centre_eV": -3.8, "lower_mark_eV": -7.5, "upper_mark_eV": -1.0}, "As 4s": {"electrons_per_atom": 1.7, "centre_eV": -11.61, "lower_mark_eV": -12.7, "upper_mark_eV": -5.8}, "As 4p": {"electrons_per_atom": 3.7, "centre_eV": -3.96, "lower_mark_eV": -6.1, "upper_mark_eV": -1.1}}, "states_at_the_fermi_level_per_eV_per_atom": 0.39, "mean_states_per_eV_per_atom_in_ranges_from_the_fermi_level": {"−1.5 to 0 eV": 0.73, "−0.3 to 0 eV": 0.33, "0 to 0.3 eV": 0.43, "0 to 1.5 eV": 0.67}, "shares_at_the_fermi_level_percent": {"Ni 3d": 53, "As 4p": 19, "Sb 5p": 14, "Ti 3d": 4, "Sb 5s": 3, "As 4s": 1, "the rest": 8}, "states_at_the_fermi_level_per_eV_per_atom_of_its_element": {"Ti 3d": 0.16, "Ni 3d": 0.35, "Sb 5s": 0.077, "Sb 5p": 0.32, "As 4s": 0.012, "As 4p": 0.44}}, "ground_state": {"method": "r²SCAN", "program": "our DFT code", "energy_above_hull_meV_per_atom": 78, "magnetic_order": "none"}, "notes_on_the_results": {"notes": ["Within 1.5 eV of the Fermi level the density of states, per eV and atom and averaged over about 0.1 eV, is highest (1.75) at −1.40 eV. Within 1.5 eV of the Fermi level it is lowest (0.28) at −0.25 eV."]}, "run_times": {"this_property": ["Our DFT code, r²SCAN single point with density of states (12 atoms, 10×10×10 k-mesh, 18×18×18 k-mesh for the density of states): 89 s on 16 vCPUs (Intel Xeon)."]}}